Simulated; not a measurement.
{"formula": "Sn3GeSe4", "space_group": "Pm", "property": "orbital make-up of the electronic states", "method": {"name": "r²SCAN+rVV10, with Löwdin's projections of the states", "program": "our DFT code", "known_error": "In our tests on 61 crystals, our DFT code and VASP agreed within 0.05 eV on a centre and 1 point on a share nine times in ten, but another choice of orbitals often changes a share by 10 to 60% of itself, and typically moves a centre by 0.1 eV, or by 0.3 for an early metal's d and 0.7 for a metal's p."}, "notes": ["Our DFT code projects the states on free atoms' orbitals, made orthogonal by Löwdin's method, and our own script averages over energy, so counts and shares are approximate.", "A shell's centre is the mean energy of the middle 80% of its filled states, over all its element's atoms, and its marks are the means around their 10% and 90% points. Its count includes its share of the bonds, so a formally empty shell has one too.", "Energies are from the valence-band top, and states are counted down to −17 eV. A shell may have gaps between its marks, so its centre is a mean and needn't be a level. Weight in a distant band can pull a mark far out, and the centre too.", "The shares of the highest filled and the lowest empty state are means over any states that are degenerate with them. Those within 0.3 eV can differ, since a flatter band nearby can outweigh that state.", "The rest of the states lies in shells that aren't named, such as most elements' outer s, or in no orbital, as between the atoms.", "These states are calculated without spin–orbit coupling, which would split Se 4p and Sn 5p."], "caution": "The crystal's structure or ground state is in some doubt; see the notes after the results.", "structure": {"cell": {"a": 4.579, "b": 4.039, "c": 11.367, "beta": 90.19}, "sites": [["Sn", "1a", 0, 0, 0], ["Sn", "1a", 0.2706, 0, 0.4906], ["Sn", "1b", 0.4959, 0.5, 0.7297], ["Ge", "1b", 0.7556, 0.5, 0.2351], ["Se", "1a", 0.3972, 0, 0.2528], ["Se", "1a", 0.8991, 0, 0.7574], ["Se", "1b", 0.4025, 0.5, 0.9668], ["Se", "1b", 0.8691, 0.5, 0.4547]], "relaxed_in": "r²SCAN+rVV10", "starting_structure": "a calculated one from the Open Quantum Materials Database"}, "values": {"filled_shells": {"Sn 5s": {"electrons_per_atom": 1.8, "centre_eV": -5.92, "lower_mark_eV": -9.4, "upper_mark_eV": -1.0}, "Sn 5p": {"electrons_per_atom": 1.9, "centre_eV": null, "lower_mark_eV": null, "upper_mark_eV": -1.2}, "Ge 4s": {"electrons_per_atom": 1.8, "centre_eV": -7.17, "lower_mark_eV": -11.0, "upper_mark_eV": -1.4}, "Ge 4p": {"electrons_per_atom": 2.0, "centre_eV": null, "lower_mark_eV": null, "upper_mark_eV": -1.3}, "Se 4p": {"electrons_per_atom": 4.4, "centre_eV": -3.03, "lower_mark_eV": -6.6, "upper_mark_eV": -1.0}}, "shares_within_0.3_eV_of_the_valence_band_top_percent": {"Se 4p": 56, "Sn 5s": 28, "Sn 5p": 11, "Ge 4p": 2, "Ge 4s": 1, "the rest": 2}, "shares_within_0.3_eV_of_the_conduction_band_bottom_percent": {"Sn 5p": 51, "Se 4p": 17, "Ge 4p": 10, "Sn 5s": 6, "Ge 4s": 2, "the rest": 14}, "shares_of_the_highest_filled_state_percent": {"Se 4p": 58, "Sn 5s": 32, "Sn 5p": 7, "the rest": 2}, "shares_of_the_lowest_empty_state_percent": {"Sn 5p": 56, "Se 4p": 14, "Ge 4p": 9, "Sn 5s": 2, "Ge 4s": 1, "the rest": 17}}, "ground_state": {"method": "r²SCAN+rVV10", "program": "our DFT code", "energy_above_hull_meV_per_atom": 14, "magnetic_order": "none"}, "notes_on_the_results": {"notes": ["Part of Sn 5p lies far down, among the s bands, which pull its lower mark down to −12.2 eV, and can pull its centre too, which comes out at −4.00 eV, so neither is given as a value.", "Part of Ge 4p lies far down, among the s bands, which pull its lower mark down to −11.8 eV, and can pull its centre too, which comes out at −3.94 eV, so neither is given as a value.", "The remaining notes are on the crystal's structure and ground state.", "At its size, the gap in r²SCAN+rVV10 is typically 20 to 40% too narrow, by our tests, and can be under half the real one."]}, "run_times": {"this_property": ["Our DFT code, r²SCAN+rVV10 single point with density of states (8 atoms, 147 k-points, 840-point k-mesh for the density of states): 37 s on 16 vCPUs (AMD EPYC)."]}}